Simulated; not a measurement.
{"formula": "CdZnO2", "space_group": "Cmc2_1", "property": "elastic stiffness", "method": {"name": "r²SCAN, from the stresses under strains of about 1% with the atoms relaxed, at 0 K", "program": "dft", "known_error": "In our tests of r²SCAN on semiconductors and insulators without moments, the bulk modulus was typically 6% from the measured one (167 crystals), and the shear modulus 4%, mostly too high (57). The strained cells have tetrahedra with Blöchl's correction."}, "notes": ["The constants are the independent ones, in Voigt's notation, with x along a and y in the plane of a and b.", "The first three moduli are a polycrystal's, as Hill's means of Reuss's and Voigt's bounds, and they give the sound speeds and the Debye temperature. The hydrostatic bulk modulus is a single crystal's, in the limit of zero pressure. The minimum conductivity is Cahill's estimate of what vibrations alone would carry in the same solid fully disordered, at high temperature, and isn't the crystal's.", "An elastically stable crystal can still have unstable vibrations.", "The remaining notes are on the crystal's structure and ground state.", "The gap of an oxide of Zn, Cd, In or tetravalent Sn in r²SCAN is often half the real one."], "caution": "Some of these results are doubtful; see the notes after them.", "values": {"bulk_modulus_GPa": 135, "shear_modulus_GPa": 34.5, "young_modulus_GPa": 95.5, "poisson_ratio": 0.38, "elastically_stable": true, "elastic_constants_GPa": {"C11": 222, "C12": 81.9, "C13": 105, "C22": 165, "C23": 127, "C33": 224, "C44": 51.1, "C55": 38.5, "C66": 12.4}, "density_g_per_cm3": 6.75, "hydrostatic_bulk_modulus_GPa": 132, "bulk_modulus_bounds_GPa": [132, 138], "shear_modulus_bounds_GPa": [28.9, 40.2], "universal_anisotropy_index": 2.0, "bulk_over_shear_modulus": 3.91, "young_moduli_along_x_y_z_GPa": [168, 89.8, 116], "linear_compressibilities_along_x_y_z_per_TPa": [2.55, 4.05, 0.97], "longitudinal_sound_speed_km_per_s": 5.18, "transverse_sound_speed_km_per_s": 2.26, "mean_sound_speed_km_per_s": 2.55, "debye_temperature_K": 324, "minimum_lattice_thermal_conductivity_W_per_m_K": 0.98}, "structure": {"cell": {"a": 3.14, "b": 12.606, "c": 5.212}, "sites": [["Cd", "4a", 0, 0.0574, 0], ["Zn", "4a", 0, 0.3102, 0.0105], ["O", "4a", 0, 0.1972, 0.7433], ["O", "4a", 0, 0.4431, 0.8145]], "relaxed_in": "r²SCAN", "starting_structure": "a calculated one from the Alexandria database"}, "ground_state": {"method": "r²SCAN", "program": "dft", "energy_above_hull_meV_per_atom": 70, "magnetic_order": "none"}, "notes_on_the_results": {"notes": ["The crystal is so anisotropic that its polycrystal's shear modulus, and what follows from that, is only a rough guide.", "The remaining notes are on the crystal's structure and ground state.", "Another structure of this formula, one from Alexandria in space group Pna2_1, lies 29 meV per atom below the crystal."]}, "run_times": {"this_property": ["r²SCAN relaxation in a fixed cell for the elastic constants, 6 runs (8 atoms, 6,292 k-points): from 78 s (5 steps) to 3.3 min (4 steps) on 16 vCPUs (Intel Xeon), summing to 12 min."]}}